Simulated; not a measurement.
{"formula": "Cu3Te2S2", "space_group": "C2/m", "property": "plasma frequency and Fermi velocity", "method": {"name": "r²SCAN", "program": "The DFT code and BoltzTraP2 26.3.1", "known_error": "In our tests on 28 metals, its plasma frequencies missed the measured ones by 13% in the median and were mostly too high, most of all in the magnets Fe and FeSn, at 1.7 and 2.6 times the measured."}, "notes": ["BoltzTraP2 interpolated the bands from 3127 irreducible k-points. The sums over the Fermi surface are at 300 K, without spin–orbit coupling. The plasma frequency is Drude's, unscreened. All electrons are taken to have one mean free path λ, which isn't calculated. Correlations that make electrons heavier are left out."], "structure": {"cell": {"a": 11.915, "b": 3.877, "c": 6.891, "beta": 115.89}, "sites": [["Cu", "2a", 0, 0, 0], ["Cu", "4i", 0.3236, 0, 0.4659], ["Te", "4i", 0.3485, 0, 0.1071], ["S", "4i", 0.1072, 0, 0.3506]], "relaxed_in": "r²SCAN", "starting_structure": "a calculated one from the Alexandria database"}, "values": {"plasma_frequency_eV": 2.84, "rms_fermi_velocity_1e5_m_per_s": 3.54, "resistivity_times_mean_free_path_1e-16_ohm_m2": 23.8, "lowest_plasma_frequency_eV": 2.34, "highest_plasma_frequency_eV": 3.47, "resistivity_times_mean_free_path_along_best_axis_1e-16_ohm_m2": 16.4, "resistivity_times_mean_free_path_along_worst_axis_1e-16_ohm_m2": 32.3}, "ground_state": {"method": "r²SCAN", "program": "dft", "energy_above_hull_meV_per_atom": 62, "magnetic_order": "none"}, "notes_on_the_results": {"notes": ["The plasma frequency is 3.47 eV along b, 2.58 at 23° from [101] and 2.34 at 10° from [10−1], with a root mean square of 2.84. On their own k-mesh, these sums have 0.50 states per eV and atom at the Fermi level.", "The resistivity times λ is 16.4 × 10⁻¹⁶ Ω m² along b, 29.3 at 6° from the normal to the ab plane and 32.3 at 6° from a, with a harmonic mean of 23.8."]}, "run_times": {"this_property": ["r²SCAN single point with band energies, 8 runs (7 atoms, 300 k-points): from 7 s (bands at 432 k-points) to 30 s (bands at 1,563 k-points) on 16 vCPUs (AMD EPYC), summing to 2.1 min.", "BoltzTraP2, band interpolation and Boltzmann transport, 4 runs (7 atoms, 5 bands): from 4 s (153 irreducible k-points) to 68 s (3,127 irreducible k-points) on 4 vCPUs (AMD EPYC), summing to 85 s.", "Together these used 39 vCPU-minutes."]}}